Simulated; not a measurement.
{"formula": "Rb(H2SeO3)(HSeO3)", "space_group": "P2_12_12_1", "property": "the gap and the moments in a hybrid functional", "method": {"name": "a hybrid functional, starting from the crystal as relaxed in r²SCAN", "program": "dft", "settings": {"hybrid": "r2SCANh"}, "run_in": "r²SCANh", "as_run": ["The DFT code calculated the crystal as relaxed in r²SCAN, with no atom moved, in r²SCANh, which has 10% exact exchange at every range, with the rest of exchange and correlation from r²SCAN."], "in_general": "Bands and any moments are made self-consistent in the hybrid from the ground state's magnetic order, with atoms held and without spin–orbit coupling. The less a crystal screens, the more exact exchange it needs. In our tests against 125 nonmagnetic solids' measured gaps, HSE06 was mostly nearer where PBE0 gave under 5 eV, which averaged 0.5 too wide. PBE0 was nearer above. Beyond 6.5 eV both fell short. The DFT code gives the levels and the moments, and our own scripts find the band edges among them."}, "notes": ["The DFT code calculated the crystal as relaxed in r²SCAN, with no atom moved, in r²SCANh, which has 10% exact exchange at every range, with the rest of exchange and correlation from r²SCAN."], "structure": {"cell": {"a": 5.941, "b": 6.268, "c": 17.84}, "sites": [["Rb", "4a", 0.016, 0.0224, 0.3341], ["H", "4a", 0.0269, 0.2485, 0.7174], ["H", "4a", 0.1502, 0.0416, 0.1375], ["H", "4a", 0.2275, 0.7041, 0.5158], ["Se", "4a", 0.0215, 0.9171, 0.9945], ["Se", "4a", 0.0378, 0.4476, 0.8557], ["O", "4a", 0.0276, 0.4461, 0.4129], ["O", "4a", 0.055, 0.72, 0.8311], ["O", "4a", 0.1742, 0.3234, 0.7879], ["O", "4a", 0.2053, 0.5654, 0.5444], ["O", "4a", 0.2389, 0.9025, 0.6773], ["O", "4a", 0.2437, 0.0721, 0.9769]], "relaxed_in": "r²SCAN", "starting_structure": "a measured one from the Crystallography Open Database"}, "values": {"band_gap_by_r²SCANh_in_eV": 5.42}, "notes_on_the_results": {"notes": ["Band gap (r²SCANh): 5.42 eV, indirect, from the zone-boundary point k = (0, 0.5, 0) to Γ. The least direct gap is 5.49 eV, at a point near k = (0, 0.44, 0). r²SCAN's own gap is 4.62 eV, and its least direct gap is 4.68 eV. Here k is in the reciprocal axes of the conventional cell."]}, "run_times": {"this_calculation": ["r²SCANh single point with band energies (48 atoms, 12 k-points, bands at 7 k-points): 3.5 min on 32 vCPUs (AMD EPYC)."]}}